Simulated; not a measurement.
{"formula": "C8H4N2", "space_group": "Pmn2_1", "property": "band gap under pressure", "method": {"name": "r²SCAN+rVV10, from cells of slightly less and more volume with the shape and atoms relaxed, at 0 K", "program": "dft", "known_error": "In our tests of r²SCAN on nine mostly stiff crystals without moments, the gap's dE/d ln V was on average 1.0 eV from the measured one and its dE/dP 7 meV per GPa, though a soft crystal's error per GPa can be many times that."}, "notes": ["Its molecules, chains or layers are only weakly bound to one another, so the modulus, and any slope per GPa, is rough.", "The remaining notes are on the crystal's structure and ground state.", "In a crystal of molecules, the gap in r²SCAN+rVV10 was typically 35 to 45% narrower than by G₀W₀ in our tests."], "caution": "Some of these results are doubtful; see the notes after them.", "structure": {"cell": {"a": 12.434, "b": 3.718, "c": 6.885}, "sites": [["C", "4b", 0.056, 0.0758, 0], ["C", "4b", 0.0568, 0.8054, 0.3176], ["C", "4b", 0.1126, 0.9406, 0.1578], ["C", "4b", 0.1141, 0.665, 0.4791], ["H", "4b", 0.0997, 0.1837, 0.8771], ["H", "4b", 0.1995, 0.9379, 0.1588], ["N", "4b", 0.1604, 0.5492, 0.6108]], "relaxed_in": "r²SCAN+rVV10", "starting_structure": "a measured one from the Crystallography Open Database"}, "values": {"gap_slope_with_pressure_meV_per_GPa": -277, "gap_slope_with_log_volume_eV": 3.43, "least_direct_gap_slope_with_log_volume_eV": 1.35, "hydrostatic_bulk_modulus_GPa": 12.4}, "ground_state": {"method": "r²SCAN+rVV10", "program": "dft", "energy_above_hull_meV_per_atom": 322, "band_gap_eV": 3.56, "magnetic_order": "none"}, "notes_on_the_results": {"notes": ["With 2% less and more volume (steps of 0.02 in ln V), and the shape and atoms relaxed, the pressure changes by +0.27 and −0.23 GPa, which is a bulk modulus of 12.4 GPa. Each 1% of volume changes a by 0.25%, b by 0.53% and c by 0.22%.", "The r²SCAN+rVV10 gap changes by −70 meV when squeezed and by +67 meV when stretched, so dE/d ln V is 3.43 eV and dE/dP is −277.2 meV per GPa.", "The least direct gap changes by −27 meV when squeezed and by +27 meV when stretched, so its dE/d ln V is 1.35 eV and its dE/dP is −109.5 meV per GPa.", "Its elastic constants didn't settle whether the structure is mechanically stable, and these results are for it with its symmetry kept.", "The remaining notes are on the crystal's structure and ground state.", "Its volume ends 7% smaller than in the measured structure from which it began. The calculation leaves out thermal and zero-point expansion."]}, "run_times": {"this_property": ["r²SCAN+rVV10 relaxation in a fixed cell, 8 runs (28 atoms, 150 k-points): from 15 s (2 steps) to 47 s (7 steps) on 16 vCPUs (Intel Xeon), summing to 4.0 min.", "r²SCAN+rVV10 single point with band energies, 3 runs (28 atoms, 30 k-points, bands at 26 k-points): 13 to 20 s each on 16 vCPUs (Intel Xeon), summing to 48 s.", "Together these used 76 vCPU-minutes."]}}